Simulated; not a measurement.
{"formula": "C4H8Br4Si", "space_group": "P-42_1c", "property": "Bader charges", "method": {"name": "r²SCAN+rVV10, with Bader's analysis of the density", "program": "our DFT code", "known_error": "In our tests on over 100 crystals, our DFT code's and VASP's mean charges of an element differed by 0.01 e in the median, and by about 0.3 e at most, in perchlorates, where our DFT code's match a calculation with all the electrons."}, "notes": ["A Bader charge is not an oxidation state: in a salt it's usually smaller, and in an alloy it also counts how the atoms share the space.", "Our own script averages the atoms' charges, and gives any maximum of the density on a bond between two like atoms of a non-metal or metalloid to those atoms.", "The remaining notes are on the crystal's structure and ground state.", "In a crystal of molecules, the gap in r²SCAN+rVV10 was typically 35 to 45% narrower than by G₀W₀ in our tests."], "values": {"mean_charges_e": {"Si": 2.93, "C": -0.76, "H": 0.1, "Br": -0.17}, "mean_basin_volumes_Å3": {"Si": 4.4, "C": 12.6, "H": 5.9, "Br": 36.5}}, "structure": {"cell": {"a": 8.61, "c": 6.714}, "sites": [["Si", "2a", 0, 0, 0], ["C", "8e", 0.0969, 0.1501, 0.1592], ["H", "8e", 0.0194, 0.2015, 0.2692], ["H", "8e", 0.1518, 0.2415, 0.0721], ["Br", "8e", 0.055, 0.733, 0.6876]], "relaxed_in": "r²SCAN+rVV10", "starting_structure": "a measured one from the Crystallography Open Database"}, "ground_state": {"method": "r²SCAN+rVV10", "program": "our DFT code", "energy_above_hull_meV_per_atom": 270, "magnetic_order": "none"}, "run_times": {"this_property": ["Our DFT code, r²SCAN+rVV10 single point with Bader charges (34 atoms, 72 k-points): 32 s on 16 vCPUs (Intel Xeon)."]}}